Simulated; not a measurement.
{"formula": "AgCuBr2", "space_group": "Cm", "property": "relaxed structure and formation energy", "method": {"name": "r²SCAN+rVV10", "program": "dft", "known_error": "On layered crystals in our tests, it missed measured formation enthalpies by 0.08 eV per atom and volumes by 1.9% on average. Its competing phases and elements may have used any of our builds. Put on one zero, their energies agreed within 0.13 meV per atom in nine of ten, but about one magnetic run in fifty ended in another state."}, "notes": ["A learned potential took the relaxation's first steps, and DFT finished it. No distortion of lower symmetry was looked for, except any that an order of spins or orbitals brings, so the crystal may be unstable against one.", "The hull is built from a list of measured and predicted phases of these elements, in the same method. Most of those were relaxed by a learned potential and then loosely by DFT, which in a few left the potential's cell as it was.", "In our tests the cohesive energies of 22 transition metals missed by 0.4 eV per atom on average, and a compound carries its elements' errors in proportion.", "A label such as Br1 counts that element's sites, in the structure's order.", "The formation energy is relative to fcc Ag, fcc Cu and solid Br₂.", "Our list of phases has no other structure of this formula, so none was compared.", "r²SCAN binds monovalent Cu in halides too weakly against divalent Cu and the metal, by 0.3 to 0.5 eV for each Cu atom in our tests against measurement. So it makes the real CuCl, CuBr and CuI unstable, and halides with less Cu too stable.", "r²SCAN+rVV10 puts Cu's and Ag's filled d levels too high, so such a compound's gap is typically 1 to 2 eV too narrow, and can close."], "structure": {"cell": {"a": 13.849, "b": 3.803, "c": 3.912, "beta": 97.38}, "sites": [["Ag", "2a", 0, 0, 0], ["Cu", "2a", 0.4373, 0, 0.4471], ["Br", "2a", 0.6007, 0, 0.6831], ["Br", "2a", 0.834, 0, 0.2951]], "relaxed_in": "r²SCAN+rVV10", "before_relaxation": {"source": "a calculated one from the Alexandria database", "space_group": "Cm", "cell": {"a": 14.474, "b": 3.922, "c": 4.262, "beta": 95.31}, "sites": [["Ag", "2a", 0, 0, 0], ["Cu", "2a", 0.4498, 0, 0.4671], ["Br", "2a", 0.5996, 0, 0.7377], ["Br", "2a", 0.8533, 0, 0.3341]]}}, "values": {"formation_energy_eV_per_atom": -0.319, "energy_above_hull_meV_per_atom": 76, "cohesive_energy_eV_per_atom": 2.89, "band_gap_eV": 1.38, "gap_is_direct": false, "least_direct_gap_eV": 1.5, "density_g_per_cm3": 5.38, "volume_Å3_per_atom": 25.54, "magnetic_order": "none", "dimensions_of_bonding": 2, "is_polar": true, "nearest_neighbours_Å": {"Cu–Br": 2.33, "Ag–Br": 2.7}, "neighbours": {"Ag": "6 Br (3 at 2.70 to 2.75 and 3 at 3.36 to 3.43 Å) and 4 Cu (2 at 2.80 and 2 at 2.93 Å) [distorted AgBr₆ trigonal prism]", "Cu": "3 Br (1 at 2.33 and 2 at 2.41 Å) and 4 Ag (2 at 2.80 and 2 at 2.93 Å) [CuBr₃ trigonal plane]", "Br1": "1 Cu at 2.33 Å and 4 Ag (2 at 2.75 and 2 at 3.43 Å)", "Br2": "2 Cu at 2.41 Å (104° apart) and 1 Ag at 2.70 Å"}, "shortest_distances_of_other_pairs_Å": {"Ag–Ag": 3.8, "Cu–Cu": 3.8}, "lowest_mixture_of_other_formulas": [{"formula": "AgBr", "space_group": "Fm-3m", "share_of_atoms": 0.5, "formation_energy_eV_per_atom": -0.436, "structure_is_from": "the Materials Project"}, {"formula": "Cu3Br4", "space_group": "P-43m", "share_of_atoms": 0.438, "formation_energy_eV_per_atom": -0.405, "structure_is_from": "OQMD"}, {"formula": "Cu", "share_of_atoms": 0.062}], "energy_above_that_mixture_meV_per_atom": 76}, "notes_on_the_results": {"notes": ["Through its 6 Br, Ag shares faces with 2 Ag, edges with 2 Ag and 4 Cu, and corners with 4 Ag (Ag–Br–Ag 124°). Through its 3 Br, Cu shares edges with 4 Ag, and corners with 2 Cu (Cu–Br–Cu 104°).", "The strongest bonds, judged by their lengths, form layers, and the shortest contact between those is Br–Br at 3.74 Å.", "No moments survive from a start with parallel spins.", "The band gap is indirect, from the zone-boundary point k = (1, 0, 0) to Γ. The least direct gap lies at Γ. Here k is in the reciprocal axes of the conventional cell."]}, "run_times": {"relaxation_and_ground_state": ["The learned potential PET-MAD, first guess at the structure, which DFT may not use (4 atoms): 11 s on 4 vCPUs (Intel Xeon).", "r²SCAN+rVV10 single point (4 atoms, 100 k-points, spin-polarised): 21 s on 4 vCPUs (Intel Xeon).", "r²SCAN+rVV10 relaxation (4 atoms, 100 k-points, 9 steps): 11 s on 4 vCPUs (AMD EPYC).", "r²SCAN+rVV10 relaxation (4 atoms, 400 k-points, 2 steps): 6 s on 16 vCPUs (AMD EPYC).", "r²SCAN+rVV10 single point with band energies, 2 runs (4 atoms, 100 k-points): 4 s (bands at 20 k-points) and 8 s (bands at 180 k-points) on 4 vCPUs (AMD EPYC).", "Together these used 5.3 vCPU-minutes."]}}